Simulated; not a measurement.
{"material": "Pb(001) on HfSiO₄(100) (zircon structure)", "family": "metal films on oxides and halides", "design": {"metal": "Pb(001)", "substrate": "HfSiO4(100)"}, "interface": "Pb(001) on HfSiO₄(100) (zircon structure)", "metal_structure": "fcc", "model": "A clean film on a clean face, at 0 K. It is strained to a common cell with at least six of its atoms to a layer, and never to a smaller one or a multiple of that, even where the two lattices match, so it usually meets the face at many different sites. The work of adhesion is the work to part them, or twice the metal's surface energy if that is less. The contact angle follows from it by the Young–Dupré equation.", "method": "r²SCAN+rVV10 with PAW at 450 eV, in the DFT code. The learned potential PET-MAD searched for the face's reconstruction and the film's placing, and DFT relaxed the lowest that it found, with the ceramic's lower half held and the film's outer layers rigid. There is no dipole correction. Each material's crystal and surface energy, and an insulator's band edges, were calculated once beforehand, and aren't among this design's timed runs.", "check_against_measurements": {"summary": "The work of adhesion was compared with published wetting, mostly read at second hand (Harding 1970, Ogino 1973, Li 1992, Gladkikh 2015, and others). Nearly all is of liquid drops, whose works were divided by 0.78, the median ratio of the liquids' measured tensions to the calculated surface energies. On 46 pairs, changes were 0.73 J/m² off, against 0.84 for predicting none, but changes of substrate alone were no better than predicting none, and Fe, Co and Ni on silica came out about 1 J/m² too low. So the least change is supported only for a change of metal. A single contact angle, fitted to all pairs, does better, at 0.60. Pairs that reacted in the laboratory were left out, though some are allowed here, such as Ti on MgO. The angle was not scored, and the height and the barrier are unchecked. Three pairs that were found later, on Y₂O₃ and BaTiO₃, were missed by 0.4 to 0.6 J/m², and leave those figures nearly as they are. Only 16 of the listed crystals were compared, so the rest are unchecked, as are films of Sb, Bi and compounds.", "properties": {"work of adhesion": {"bar": "missed, with an error in a change of 0.73 J/m² where at most 0.45 was allowed, and 73% of signs right where 80% were needed", "least_change_taken_as_resolved": "0.8 J/m²"}}, "failed": {"a work of adhesion's change between two substrates": "an error in a change of 0.68 J/m², against a bar of 0.45 and 0.60 for predicting no change"}}, "work_of_adhesion_J_per_m2": 0.41, "work_to_part_J_per_m2": 0.41, "work_to_part_before_sides_relax_J_per_m2": 0.48, "work_to_part_by_PET_MAD_J_per_m2": 0.22, "given_back_as_sides_relax_J_per_m2": {"film": 0.03, "ceramic": 0.04}, "contact_angle_degrees": 96, "metal_surface_energy_J_per_m2": 0.47, "ceramic_surface_energy_mean_of_both_faces_J_per_m2": 1.37, "first_layer_above_highest_ceramic_atom_angstrom": 2.53, "first_layer_to_nearest_ceramic_atom": {"Pb–O": {"least_angstrom": 2.56, "mean_angstrom": 3.12, "film_atoms": 10, "film_atoms_near_the_least": 4, "near_means_within_angstrom": 0.35}, "Pb–Hf": {"least_angstrom": 3.63, "mean_angstrom": 4.07, "film_atoms": 10, "film_atoms_near_the_least": 5, "near_means_within_angstrom": 0.35}, "Pb–Si": {"least_angstrom": 3.72, "mean_angstrom": 4.04, "film_atoms": 10, "film_atoms_near_the_least": 6, "near_means_within_angstrom": 0.35}}, "in_the_top_angstrom_of_a_cell_of_the_bare_face": "2 O", "area_angstrom2": 117.5, "film_principal_strains": [0.0216, -0.0627], "angle_as_laid_between_film_shortest_in_plane_bond_and_face_shortest_repeat_degrees": 0.0, "k_mesh": [4, 2, 1], "electron_barrier_with_HSE06_edges_eV": 2.21, "ceramic_HSE06_gap_on_its_mesh_eV": 7.3, "barrier_range_over_the_middle_atoms_eV": 0.44, "barrier_definition": "The bulk's HSE06 conduction edge, lined up on the electrostatic potential at the slab's middle atoms, less the slab's r²SCAN+rVV10 Fermi level. The range is the span of those atoms' line-ups. That span is between single sites of a thin, relaxed slab, and isn't the mean's error. In 173 test designs the innermost atoms alone moved the mean by at most about 0.25 eV.", "bulk_HSE06_and_r2SCAN_edges_seconds_on_16_CPUs": 36, "structure_relaxed_by_PET_MAD": {"cell_angstrom": [[0.0, 6.567, 0.0], [-17.892, 0.0, 0.0], [0.0, 0.0, 30.629]], "elements": ["O", "O", "O", "O", "O", "O", "Hf", "Hf", "Hf", "Si", "Si", "Si", "O", "O", "O", "O", "O", "O", "Hf", "Hf", "Hf", "Si", "Si", "Si", "O", "O", "O", "O", "O", "O", "O", "O", "O", "O", "O", "O", "O", "O", "O", "O", "O", "O", "Hf", "Hf", "Hf", "Si", "Si", "Si", "O", "O", "O", "O", "O", "O", "Hf", "Hf", "Hf", "Si", "Si", "Si", "O", "O", "O", "O", "O", "O", "O", "O", "O", "O", "O", "O", "O", "O", "O", "O", "O", "O", "Hf", "Hf", "Hf", "O", "O", "O", "Si", "Si", "Si", "O", "O", "O", "Hf", "Hf", "Hf", "Si", "Si", "Si", "O", "O", "O", "O", "O", "O", "O", "O", "O", "O", "O", "O", "Pb", "Pb", "Pb", "Pb", "Pb", "Pb", "Pb", "Pb", "Pb", "Pb", "Pb", "Pb", "Pb", "Pb", "Pb", "Pb", "Pb", "Pb", "Pb", "Pb", "Pb", "Pb", "Pb", "Pb", "Pb", "Pb", "Pb", "Pb", "Pb", "Pb", "Pb", "Pb", "Pb", "Pb", "Pb", "Pb", "Pb", "Pb", "Pb", "Pb"], "positions_angstrom": [[-9.448, 1.641, 5.5], [-3.484, 1.641, 5.5], [-15.412, 1.641, 5.5], [-8.445, 4.925, 5.5], [-2.481, 4.925, 5.5], [-14.409, 4.925, 5.5], [-6.773, 4.925, 6.723], [-0.808, 4.925, 6.723], [-12.737, 4.925, 6.723], [-8.239, 1.642, 6.557], [-2.275, 1.642, 6.557], [-14.203, 1.642, 6.557], [-7.09, 2.825, 6.553], [-1.126, 2.825, 6.553], [-13.055, 2.825, 6.553], [-7.09, 0.458, 6.553], [-1.126, 0.458, 6.553], [-13.055, 0.458, 6.553], [-11.121, 1.642, 6.723], [-5.156, 1.642, 6.723], [-17.085, 1.642, 6.723], [-9.654, 4.925, 6.557], [-3.69, 4.925, 6.557], [-15.618, 4.925, 6.557], [-10.803, 6.108, 6.553], [-4.838, 6.108, 6.553], [-16.767, 6.108, 6.553], [-10.803, 3.742, 6.553], [-4.839, 3.742, 6.553], [-16.767, 3.742, 6.553], [-9.224, 1.642, 7.901], [-3.259, 1.642, 7.901], [-15.188, 1.642, 7.901], [-8.669, 4.925, 7.901], [-2.705, 4.925, 7.901], [-14.633, 4.925, 7.901], [-6.311, 4.925, 8.747], [-0.346, 4.925, 8.747], [-12.275, 4.925, 8.747], [-11.582, 1.642, 8.747], [-5.618, 1.642, 8.747], [-17.546, 1.642, 8.747], [-9.692, 1.642, 9.956], [-3.728, 1.642, 9.956], [-15.656, 1.642, 9.956], [-11.183, 4.925, 9.956], [-5.218, 4.925, 9.956], [-17.147, 4.925, 9.956], [-10.108, 6.139, 9.956], [-4.144, 6.139, 9.956], [-16.073, 6.139, 9.956], [-10.108, 3.711, 9.956], [-4.144, 3.711, 9.956], [-16.073, 3.711, 9.956], [-8.201, 4.925, 9.956], [-2.236, 4.925, 9.956], [-14.165, 4.925, 9.956], [-6.71, 1.642, 9.956], [-0.745, 1.642, 9.956], [-12.674, 1.642, 9.956], [-7.784, 2.856, 9.956], [-1.82, 2.856, 9.956], [-13.748, 2.856, 9.956], [-7.784, 0.427, 9.956], [-1.82, 0.427, 9.956], [-13.748, 0.427, 9.956], [-6.296, 4.927, 11.187], [-0.331, 4.927, 11.188], [-12.258, 4.927, 11.192], [-11.598, 1.643, 11.191], [-5.633, 1.643, 11.189], [-17.56, 1.643, 11.186], [-9.238, 1.641, 12.057], [-3.271, 1.641, 12.052], [-15.2, 1.641, 12.061], [-8.656, 4.927, 12.06], [-2.694, 4.927, 12.058], [-14.621, 4.928, 12.056], [-6.752, 4.925, 13.182], [-0.803, 4.926, 13.187], [-12.734, 4.925, 13.198], [-7.096, 2.835, 13.38], [-1.132, 2.831, 13.383], [-13.062, 2.832, 13.391], [-8.233, 1.642, 13.366], [-2.275, 1.642, 13.373], [-14.202, 1.642, 13.38], [-7.093, 0.452, 13.383], [-1.129, 0.456, 13.383], [-13.059, 0.455, 13.393], [-11.13, 1.642, 13.191], [-5.155, 1.642, 13.192], [-17.1, 1.642, 13.18], [-9.656, 4.925, 13.374], [-3.687, 4.925, 13.382], [-15.621, 4.925, 13.373], [-10.794, 6.116, 13.39], [-4.832, 6.112, 13.391], [-16.762, 6.116, 13.39], [-10.795, 3.735, 13.388], [-4.834, 3.739, 13.387], [-16.763, 3.736, 13.385], [-9.407, 1.644, 14.475], [-3.457, 1.643, 14.467], [-15.388, 1.644, 14.477], [-8.472, 4.927, 14.476], [-2.501, 4.928, 14.473], [-14.444, 4.927, 14.475], [-30.097, 8.161, 17.36], [-26.541, 8.169, 17.224], [-22.943, 8.159, 17.381], [-19.295, 8.157, 17.364], [-33.625, 8.161, 17.226], [-30.054, 11.445, 17.358], [-26.499, 11.451, 17.204], [-22.988, 11.442, 17.388], [-19.357, 11.442, 17.339], [-33.65, 11.445, 17.289], [-31.874, 9.802, 19.744], [-28.287, 9.794, 19.749], [-24.736, 9.797, 19.786], [-21.132, 9.793, 19.751], [-17.538, 9.795, 19.786], [-31.872, 6.509, 19.744], [-28.287, 6.519, 19.75], [-24.737, 6.517, 19.784], [-21.134, 6.512, 19.75], [-17.539, 6.508, 19.787], [-30.086, 8.182, 22.653], [-26.508, 8.182, 22.653], [-22.93, 8.182, 22.653], [-19.351, 8.182, 22.653], [-33.665, 8.182, 22.653], [-30.086, 11.466, 22.653], [-26.508, 11.466, 22.653], [-22.93, 11.466, 22.653], [-19.351, 11.466, 22.653], [-33.665, 11.466, 22.653], [-31.876, 9.824, 25.13], [-28.297, 9.824, 25.13], [-24.719, 9.824, 25.13], [-21.14, 9.824, 25.13], [-17.562, 9.824, 25.13], [-31.876, 6.541, 25.13], [-28.297, 6.541, 25.13], [-24.719, 6.541, 25.13], [-21.14, 6.541, 25.13], [-17.562, 6.541, 25.13]]}, "structure_relaxed_by_DFT": {"cell_angstrom": [[0.0, 6.567, 0.0], [-17.892, 0.0, 0.0], [0.0, 0.0, 30.629]], "elements": ["O", "O", "O", "O", "O", "O", "Hf", "Hf", "Hf", "Si", "Si", "Si", "O", "O", "O", "O", "O", "O", "Hf", "Hf", "Hf", "Si", "Si", "Si", "O", "O", "O", "O", "O", "O", "O", "O", "O", "O", "O", "O", "O", "O", "O", "O", "O", "O", "Hf", "Hf", "Hf", "Si", "Si", "Si", "O", "O", "O", "O", "O", "O", "Hf", "Hf", "Hf", "Si", "Si", "Si", "O", "O", "O", "O", "O", "O", "O", "O", "O", "O", "O", "O", "O", "O", "O", "O", "O", "O", "Hf", "Hf", "Hf", "O", "O", "O", "Si", "Si", "Si", "O", "O", "O", "Hf", "Hf", "Hf", "Si", "Si", "Si", "O", "O", "O", "O", "O", "O", "O", "O", "O", "O", "O", "O", "Pb", "Pb", "Pb", "Pb", "Pb", "Pb", "Pb", "Pb", "Pb", "Pb", "Pb", "Pb", "Pb", "Pb", "Pb", "Pb", "Pb", "Pb", "Pb", "Pb", "Pb", "Pb", "Pb", "Pb", "Pb", "Pb", "Pb", "Pb", "Pb", "Pb", "Pb", "Pb", "Pb", "Pb", "Pb", "Pb", "Pb", "Pb", "Pb", "Pb"], "positions_angstrom": [[-9.448, 1.641, 5.5], [-3.484, 1.641, 5.5], [-15.412, 1.641, 5.5], [-8.445, 4.925, 5.5], [-2.481, 4.925, 5.5], [-14.409, 4.925, 5.5], [-6.773, 4.925, 6.723], [-0.808, 4.925, 6.723], [-12.737, 4.925, 6.723], [-8.239, 1.642, 6.557], [-2.275, 1.642, 6.557], [-14.203, 1.642, 6.557], [-7.09, 2.825, 6.553], [-1.126, 2.825, 6.553], [-13.055, 2.825, 6.553], [-7.09, 0.458, 6.553], [-1.126, 0.458, 6.553], [-13.055, 0.458, 6.553], [-11.121, 1.642, 6.723], [-5.156, 1.642, 6.723], [-17.085, 1.642, 6.723], [-9.654, 4.925, 6.557], [-3.69, 4.925, 6.557], [-15.618, 4.925, 6.557], [-10.803, 6.108, 6.553], [-4.838, 6.108, 6.553], [-16.767, 6.108, 6.553], [-10.803, 3.742, 6.553], [-4.839, 3.742, 6.553], [-16.767, 3.742, 6.553], [-9.224, 1.642, 7.901], [-3.259, 1.642, 7.901], [-15.188, 1.642, 7.901], [-8.669, 4.925, 7.901], [-2.705, 4.925, 7.901], [-14.633, 4.925, 7.901], [-6.311, 4.925, 8.747], [-0.346, 4.925, 8.747], [-12.275, 4.925, 8.747], [-11.582, 1.642, 8.747], [-5.618, 1.642, 8.747], [-17.546, 1.642, 8.747], [-9.692, 1.642, 9.956], [-3.728, 1.642, 9.956], [-15.656, 1.642, 9.956], [-11.183, 4.925, 9.956], [-5.218, 4.925, 9.956], [-17.147, 4.925, 9.956], [-10.108, 6.139, 9.956], [-4.144, 6.139, 9.956], [-16.073, 6.139, 9.956], [-10.108, 3.711, 9.956], [-4.144, 3.711, 9.956], [-16.073, 3.711, 9.956], [-8.201, 4.925, 9.956], [-2.236, 4.925, 9.956], [-14.165, 4.925, 9.956], [-6.71, 1.642, 9.956], [-0.745, 1.642, 9.956], [-12.674, 1.642, 9.956], [-7.784, 2.856, 9.956], [-1.82, 2.856, 9.956], [-13.748, 2.856, 9.956], [-7.784, 0.427, 9.956], [-1.82, 0.427, 9.956], [-13.748, 0.427, 9.956], [-6.307, 4.925, 11.167], [-0.338, 4.925, 11.17], [-12.271, 4.925, 11.169], [-11.587, 1.642, 11.168], [-5.625, 1.642, 11.171], [-17.55, 1.642, 11.166], [-9.238, 1.643, 12.006], [-3.273, 1.642, 12.007], [-15.205, 1.642, 12.002], [-8.657, 4.926, 12.0], [-2.687, 4.925, 12.003], [-14.624, 4.926, 12.008], [-6.737, 4.926, 13.201], [-0.791, 4.926, 13.209], [-12.723, 4.926, 13.216], [-7.101, 2.837, 13.324], [-1.133, 2.832, 13.308], [-13.064, 2.834, 13.31], [-8.226, 1.643, 13.311], [-2.27, 1.642, 13.32], [-14.19, 1.643, 13.303], [-7.101, 0.448, 13.322], [-1.133, 0.453, 13.306], [-13.064, 0.452, 13.31], [-11.145, 1.643, 13.206], [-5.169, 1.642, 13.225], [-17.121, 1.643, 13.194], [-9.672, 4.926, 13.297], [-3.7, 4.926, 13.31], [-15.628, 4.926, 13.322], [-10.798, 6.119, 13.312], [-4.83, 6.116, 13.299], [-16.761, 6.118, 13.328], [-10.797, 3.733, 13.313], [-4.83, 3.735, 13.299], [-16.761, 3.734, 13.327], [-9.41, 1.643, 14.406], [-3.438, 1.643, 14.419], [-15.373, 1.644, 14.395], [-8.492, 4.928, 14.393], [-2.528, 4.926, 14.407], [-14.448, 4.926, 14.416], [-30.079, 8.168, 17.027], [-26.577, 8.168, 17.003], [-23.192, 8.172, 16.85], [-18.955, 8.169, 16.894], [-33.556, 8.167, 16.943], [-29.939, 11.452, 17.018], [-26.545, 11.45, 16.943], [-23.241, 11.454, 16.863], [-19.118, 11.452, 16.885], [-33.696, 11.45, 17.041], [-31.878, 9.817, 19.413], [-28.272, 9.804, 19.464], [-24.718, 9.802, 19.434], [-21.133, 9.805, 19.02], [-17.536, 9.807, 19.484], [-31.879, 6.51, 19.414], [-28.272, 6.525, 19.465], [-24.719, 6.529, 19.433], [-21.134, 6.527, 19.016], [-17.536, 6.524, 19.485], [-30.082, 8.168, 22.143], [-26.504, 8.168, 22.143], [-22.925, 8.168, 22.143], [-19.347, 8.168, 22.143], [-33.661, 8.168, 22.143], [-30.082, 11.451, 22.143], [-26.504, 11.451, 22.143], [-22.925, 11.451, 22.143], [-19.347, 11.451, 22.143], [-33.661, 11.451, 22.143], [-31.872, 9.809, 24.62], [-28.293, 9.809, 24.62], [-24.715, 9.809, 24.62], [-21.136, 9.809, 24.62], [-17.558, 9.809, 24.62], [-31.872, 6.526, 24.62], [-28.293, 6.526, 24.62], [-24.715, 6.526, 24.62], [-21.136, 6.526, 24.62], [-17.558, 6.526, 24.62]]}, "run_times": ["search of a film's placings with PET-MAD (148 atoms): 126 s on 16 vCPUs (AMD EPYC).", "r²SCAN+rVV10 relaxation of a slab, 5 runs (40 to 148 atoms): 32 to 758 s each on 16 vCPUs (AMD EPYC).", "r²SCAN+rVV10 levels of a slab (148 atoms): 122 s on 16 vCPUs (Intel Xeon)."]}